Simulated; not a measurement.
{"series": "Crystals of M(C5H4Me)2Cl2 (C5H4Me is Cc1cc[cH-]c1)", "what_changes": "the metal M, or the crystal's form", "about": "These values are gathered from the members' own records, and the series may have further members that aren't given here. A pair of members is compared in the methods that have both. The methods disagree on it if two put it in opposite orders, each by more than any stated margin, and it's otherwise too close to tell if one is within that margin. Signs are counted likewise. A percentage is null where the mean size is within the margin. Agreement between methods doesn't show that they're right.", "quantities": [{"quantity": "the static energy of sublimation, in kJ/mol", "methods_and_checks": ["Plane-wave PAW DFT in VASP 6.6.1, at 520 eV, without spin–orbit coupling. rev-vdW-DF2 relaxed the crystal, with its cell and in its starting symmetry unless a mode at Γ proved clearly unstable, and the free molecule. r²SCAN-D4, r²SCAN+rVV10 and, in all but the dearest crystals, PBE0-D4 are single points on those structures. The compound is taken to stay this crystal and to evaporate whole: melting, other crystal forms, the loss of a ligand and decomposition weren't calculated, so a value doesn't show that it can be sublimed. In a check against measurements, rev-vdW-DF2 met our marks for enthalpies and temperatures, but missed our mark for changes between like compounds. They're mostly halides, carbonyls, cyclopentadienyls and β-diketonates, with no amide or alkoxide. Some vibrations, single points and gases' shapes were redone after its first scores. On 69 measured crystals the enthalpy's mean error was 13% in rev-vdW-DF2, 13% in r²SCAN-D4, 19% in r²SCAN+rVV10 and 11% in PBE0-D4, with biases of +8%, +3%, +17% and +3%. Part of that is the measurements', as two of one compound differ by 13% on average, in the 39 that have several. In rev-vdW-DF2 the change between 92 like pairs was off by 14 kJ/mol (81% of its mean size), with the right sign in 40 of the 53 changes of 10 kJ/mol or more. On 29, the kelvins at which a measured pressure is reached were off by 8%, 12%, 8% and 12%, in that order of methods, and the pressures by a mean 1.0, 1.6, 1.0 and 1.7 powers of ten. For the 16 metal-organics, hypothetical packings included, log10 of the calculated pressure over the measured one averaged +1.2, +1.9, +0.1 and +2.4, and 9 M(acac)3's entropies of sublimation were 12 to 20% too high, which r²SCAN+rVV10's high enthalpies offset. Hypothetical packings were off by 24% in 25 enthalpies and 15% in 6 temperatures, in rev-vdW-DF2. The worst temperature, ZrBr4's, was off by -44%."], "members": [{"member": "Ti(C5H4Me)2Cl2 in Pnma, hypothetical, packed as its analogue in COD 2214811", "rev-vdW-DF2": 126.0, "r²SCAN-D4": 111.8, "r²SCAN+rVV10": 130.7, "PBE0-D4": 110.5}, {"member": "Zr(C5H4Me)2Cl2 in Pnma, hypothetical, packed as its analogue in COD 2214811", "note": "Free Zr(C5H4Me)2Cl2 has 1 mode under 15 cm⁻¹ in size. Unless it's only a group's turning, such a mode swings too far in the harmonic model, and each may overstate the pressure two to four times.", "rev-vdW-DF2": 123.4, "r²SCAN-D4": 107.4, "r²SCAN+rVV10": 127.7, "PBE0-D4": 106.3}, {"member": "Hf(C5H4Me)2Cl2 in Pnma, COD 2214811", "rev-vdW-DF2": 122.7, "r²SCAN-D4": 106.1, "r²SCAN+rVV10": 126.7, "PBE0-D4": 105.5}], "agreement": {"margin": 2.0, "all methods": {"on_each_member's_sign": {"agree": 3, "disagree": 0}, "on_each_pair's_order": {"agree": 2, "disagree": 0, "too_close_to_tell": 1}}, "r²SCAN-D4 against rev-vdW-DF2": {"on_each_member's_sign": {"agree": 3, "disagree": 0}, "on_each_pair's_order": {"agree": 2, "disagree": 0, "too_close_to_tell": 1}, "mean_difference": -15.6, "mean_absolute_difference_as_percent_of_the_mean_size": 12.6, "mean_absolute_difference_in_changes_between_members_as_percent_of_their_mean_size": 72.7}, "r²SCAN+rVV10 against rev-vdW-DF2": {"on_each_member's_sign": {"agree": 3, "disagree": 0}, "on_each_pair's_order": {"agree": 2, "disagree": 0, "too_close_to_tell": 1}, "mean_difference": 4.33, "mean_absolute_difference_as_percent_of_the_mean_size": 3.5, "mean_absolute_difference_in_changes_between_members_as_percent_of_their_mean_size": 21.2}, "PBE0-D4 against rev-vdW-DF2": {"on_each_member's_sign": {"agree": 3, "disagree": 0}, "on_each_pair's_order": {"agree": 2, "disagree": 0, "too_close_to_tell": 1}, "mean_difference": -16.6, "mean_absolute_difference_as_percent_of_the_mean_size": 13.4, "mean_absolute_difference_in_changes_between_members_as_percent_of_their_mean_size": 51.5}}}, {"quantity": "the temperature at which the crystal's vapour pressure is 133 Pa, in K", "methods_and_checks": ["Plane-wave PAW DFT in VASP 6.6.1, at 520 eV, without spin–orbit coupling. rev-vdW-DF2 relaxed the crystal, with its cell and in its starting symmetry unless a mode at Γ proved clearly unstable, and the free molecule. r²SCAN-D4, r²SCAN+rVV10 and, in all but the dearest crystals, PBE0-D4 are single points on those structures. The compound is taken to stay this crystal and to evaporate whole: melting, other crystal forms, the loss of a ligand and decomposition weren't calculated, so a value doesn't show that it can be sublimed. Every method shares rev-vdW-DF2's harmonic vibrations. The crystal has no thermal expansion or disorder, which overstates the entropy of sublimation and the pressure. The gas is ideal, with one conformer and any mirror image. Above its melting point the real pressure is the liquid's, which is lower. In a check against measurements, rev-vdW-DF2 met our marks for enthalpies and temperatures, but missed our mark for changes between like compounds. They're mostly halides, carbonyls, cyclopentadienyls and β-diketonates, with no amide or alkoxide. Some vibrations, single points and gases' shapes were redone after its first scores. On 69 measured crystals the enthalpy's mean error was 13% in rev-vdW-DF2, 13% in r²SCAN-D4, 19% in r²SCAN+rVV10 and 11% in PBE0-D4, with biases of +8%, +3%, +17% and +3%. Part of that is the measurements', as two of one compound differ by 13% on average, in the 39 that have several. In rev-vdW-DF2 the change between 92 like pairs was off by 14 kJ/mol (81% of its mean size), with the right sign in 40 of the 53 changes of 10 kJ/mol or more. On 29, the kelvins at which a measured pressure is reached were off by 8%, 12%, 8% and 12%, in that order of methods, and the pressures by a mean 1.0, 1.6, 1.0 and 1.7 powers of ten. For the 16 metal-organics, hypothetical packings included, log10 of the calculated pressure over the measured one averaged +1.2, +1.9, +0.1 and +2.4, and 9 M(acac)3's entropies of sublimation were 12 to 20% too high, which r²SCAN+rVV10's high enthalpies offset. Hypothetical packings were off by 24% in 25 enthalpies and 15% in 6 temperatures, in rev-vdW-DF2. The worst temperature, ZrBr4's, was off by -44%."], "members": [{"member": "Zr(C5H4Me)2Cl2 in Pnma, hypothetical, packed as its analogue in COD 2214811", "note": "Free Zr(C5H4Me)2Cl2 has 1 mode under 15 cm⁻¹ in size. Unless it's only a group's turning, such a mode swings too far in the harmonic model, and each may overstate the pressure two to four times.", "rev-vdW-DF2": 432.0, "r²SCAN-D4": 373.0, "r²SCAN+rVV10": 448.0, "PBE0-D4": 369.0}, {"member": "Hf(C5H4Me)2Cl2 in Pnma, COD 2214811", "rev-vdW-DF2": 431.0, "r²SCAN-D4": 369.0, "r²SCAN+rVV10": 446.0, "PBE0-D4": 367.0}], "agreement": {"margin": 5.0, "all methods": {"on_each_member's_sign": {"agree": 2, "disagree": 0}, "on_each_pair's_order": {"agree": 0, "disagree": 0, "too_close_to_tell": 1}}, "r²SCAN-D4 against rev-vdW-DF2": {"on_each_member's_sign": {"agree": 2, "disagree": 0}, "on_each_pair's_order": {"agree": 0, "disagree": 0, "too_close_to_tell": 1}, "mean_difference": -60.5, "mean_absolute_difference_as_percent_of_the_mean_size": 14.0, "mean_absolute_difference_in_changes_between_members_as_percent_of_their_mean_size": null}, "r²SCAN+rVV10 against rev-vdW-DF2": {"on_each_member's_sign": {"agree": 2, "disagree": 0}, "on_each_pair's_order": {"agree": 0, "disagree": 0, "too_close_to_tell": 1}, "mean_difference": 15.5, "mean_absolute_difference_as_percent_of_the_mean_size": 3.6, "mean_absolute_difference_in_changes_between_members_as_percent_of_their_mean_size": null}, "PBE0-D4 against rev-vdW-DF2": {"on_each_member's_sign": {"agree": 2, "disagree": 0}, "on_each_pair's_order": {"agree": 0, "disagree": 0, "too_close_to_tell": 1}, "mean_difference": -63.5, "mean_absolute_difference_as_percent_of_the_mean_size": 14.7, "mean_absolute_difference_in_changes_between_members_as_percent_of_their_mean_size": null}}}]}